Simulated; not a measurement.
{"formula": "Mg2(PO4)Cl", "space_group": "Pna2_1", "property": "Seebeck coefficient against doping and temperature", "of": {"carriers": "electrons"}, "method": {"name": "Boltzmann equation at a constant relaxation time, on HSE06's bands with spin–orbit coupling, as our own script fitted them to its levels and r²SCAN's", "program": "The DFT code and BoltzTraP2 26.3.1", "known_error": "In our only tests with gaps over 1 eV in r²SCAN, on three oxides and TiCoSb, whose gaps reach 2.2 eV, it fell short of all 14 measured coefficients, typically by a third. Our checks add no k-points between the lines that a note describes, so a value can occasionally be off by several times what they show, above all where many bands cross near an edge, as in a supercell."}, "notes": ["Each mass is that of one parabolic band with as many electrons and the same conductivity or Seebeck coefficient.", "The values without an axis are for grains of all orientations side by side.", "While one sign of carrier conducts, the coefficient depends on how the relaxation time changes with energy, and not on its length. The second set of values has scattering in proportion to the density of states, which in doped crystals missed measurements by more, nearly always falling short, and sometimes had the wrong sign.", "The highest power factor is sought among the dopings of 10¹⁷ to 10²¹ per cm³ that give the coefficient the carriers' own sign, and leave the Fermi level within 0.5 eV of the gap.", "Doping only moves the Fermi level in the static crystal's bands, which is crude at 10²¹ per cm³. Phonon drag and polarons are left out, and whether the crystal can be so doped or so heated isn't calculated.", "The remaining notes are on the crystal's structure and ground state.", "The gap in r²SCAN is typically 20 to 30% too narrow, by our tests."], "values": {"net_doping_per_cm3": [1e+18, 1e+19, 1e+20, 1e+21], "seebeck_coefficient_microvolt_per_K": {"300 K": [-384, -194, -59, null], "600 K": [-473, -278, -110, null], "900 K": [-526, -330, -149, null]}, "seebeck_coefficient_with_scattering_by_density_of_states_microvolt_per_K": {"300 K": [-340, -155, -38, null], "600 K": [-427, -234, -76, null], "900 K": [-478, -283, -109, null]}, "seebeck_coefficient_by_axis_microvolt_per_K": {"a": {"300 K": [null, null, -59, null], "600 K": [-473, -278, -109, null], "900 K": [-526, -330, -149, null]}, "b": {"300 K": [-384, -195, -60, null], "600 K": [-474, -279, -110, null], "900 K": [-527, -330, -149, null]}, "c": {"300 K": [-384, -194, -59, null], "600 K": [-473, -278, -110, null], "900 K": [-527, -330, -150, null]}}, "conductivity_over_relaxation_time_1e18_per_ohm_m_s": {"300 K": [0.065, 0.65, 6.3, null], "600 K": [0.064, 0.64, 6.2, null], "900 K": [0.063, 0.62, 6.1, null]}, "conductivity_over_relaxation_time_by_axis_1e18_per_ohm_m_s": {"a": {"300 K": [null, null, 6.1, null], "600 K": [0.063, 0.62, 6.0, null], "900 K": [0.061, 0.61, 5.9, null]}, "b": {"300 K": [0.067, 0.67, 6.4, null], "600 K": [0.066, 0.65, 6.4, null], "900 K": [0.064, 0.64, 6.2, null]}, "c": {"300 K": [0.065, 0.65, 6.3, null], "600 K": [0.064, 0.64, 6.2, null], "900 K": [0.063, 0.63, 6.1, null]}}, "fermi_level_above_the_conduction_band_bottom_eV": {"300 K": [-0.05, 0.02, 0.18, null], "600 K": [-0.15, -0.03, 0.17, null], "900 K": [-0.28, -0.09, 0.14, null]}, "conductivity_mass_in_electron_masses": {"300 K": [0.43, 0.43, 0.45, null], "600 K": [0.44, 0.44, 0.46, null], "900 K": [0.45, 0.45, 0.46, null]}, "seebeck_mass_in_electron_masses": {"300 K": [0.42, 0.42, 0.43, null], "600 K": [0.43, 0.43, 0.43, null], "900 K": [0.43, 0.43, 0.43, null]}, "highest_power_factor_over_relaxation_time_1e10_W_per_m_K2_s": {"300 K": 2.7, "600 K": 7.6, "900 K": 14}, "doping_at_that_power_factor_per_cm3": {"300 K": 2e+19, "600 K": 7e+19, "900 K": 1e+20}, "seebeck_coefficient_at_that_power_factor_microvolt_per_K": {"300 K": -132, "600 K": -133, "900 K": -134}, "gap_of_these_bands_eV": 6.85}, "structure": {"cell": {"a": 10.961, "b": 7.913, "c": 4.812}, "sites": [["Mg", "4a", 0.1213, 0.0978, 0], ["Mg", "4a", 0.1276, 0.6644, 0.007], ["P", "4a", 0.167, 0.88, 0.4516], ["O", "4a", 0.0425, 0.8781, 0.2945], ["O", "4a", 0.1521, 0.8808, 0.7679], ["O", "4a", 0.2305, 0.0405, 0.3457], ["O", "4a", 0.2335, 0.7215, 0.3465], ["Cl", "4a", 0.0623, 0.3775, 0.2544]], "relaxed_in": "r²SCAN", "starting_structure": "a calculated one from the Materials Project"}, "ground_state": {"method": "r²SCAN", "program": "dft", "energy_above_hull_meV_per_atom": 3, "magnetic_order": "none"}, "notes_on_the_results": {"notes": ["The bands are r²SCAN's, corrected by a fit to HSE06's own levels at 38 k-points. Near the edges the fit misses a point that is left out of it by about 6 meV, on average.", "The bands have a gap of 6.85 eV, against a gap of 6.03 eV in r²SCAN with spin–orbit coupling.", "Within 0.3 eV of their bottom, the conduction bands have minima at Γ (one valley).", "The sums count the calculated bands' states within 1.2 eV of the band edges, with BoltzTraP2's limit on the Fermi function's argument (fd._FD_XMAX) set to 60. For the second set, our script finds the mean squared velocity at each energy in bins of 0.005 meV, on up to eight randomly shifted k-meshes.", "BoltzTraP2 interpolated the bands from 212 k-points that symmetry leaves distinct, and misses further points near the edges by about 1 meV. The crystal's lattice planes lie up to 11.0 Å apart, so each k-point near a band edge was put on a line of 12 across the zone, at right angles to those planes. As a check, the sums were repeated with lines of half as many, and with a Fourier series that is smoother from one line to the next, each time with other random shifts. That changes the given tables of Seebeck coefficients and conductivities by 5% or less, with a coefficient's size taken as at least 86 μV/K and at most 500. Any that it changes by over 5%, or doesn't give, is null, as is an axis's coefficient wherever its conductivity is. So is any mass or power factor that rests on one, or itself changes by over 10%, or whose best doping isn't settled.", "A Seebeck coefficient is also null where the Fermi level would lie over 0.5 eV beyond the gap, which wasn't calculated."]}, "run_times": {"this_property": ["r²SCAN+SOC single point with band energies, 5 runs (32 atoms, 45 k-points): from 18 s (bands at 4 k-points) to 1.7 min (bands at 8 k-points) on 16 vCPUs, summing to 4.4 min.", "Gaussian-process model of a hybrid's correction to the bands, 3 runs: 1 to 2 s each on 4 vCPUs (AMD EPYC), summing to 5 s.", "HSE06+SOC single point with band energies, 5 runs (32 atoms, 18 k-points, bands at 6 k-points, light settings): 4.5 to 7.2 min each on 32 vCPUs (Intel Xeon), summing to 30 min.", "r²SCAN+SOC single point with band energies, 2 runs (32 atoms, 45 k-points, bands at 69 k-points): 89 s to 4.3 min each on 16 vCPUs (Intel Xeon).", "BoltzTraP2, band interpolation and Boltzmann transport, 3 runs (32 atoms, 40 bands): from 70 s (212 irreducible k-points) to 76 s (151 irreducible k-points) on 4 vCPUs (AMD EPYC), summing to 3.6 min.", "BoltzTraP2, band interpolation and search for valleys (32 atoms, 40 bands, 80 irreducible k-points): 5 s on 4 vCPUs (AMD EPYC).", "Together these used 19 vCPU-hours."]}}